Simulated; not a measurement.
{"formula": "LaPu2N4", "space_group": "Cmc2_1", "property": "electric field gradients and quadrupole couplings", "method": {"name": "r²SCAN", "program": "dft", "known_error": "In our tests on 74 crystals, none a known magnet or with a U, 83 quadrupole couplings lay typically 10% from the measured ones, but small ones can be far off, and in four salts with nearly degenerate d orbitals Fe's Mössbauer splittings were mostly 1.6 to 3 times too large."}, "notes": ["The gradients are for atoms at rest. Vzz is the tensor's principal value of largest size. A coupling is the size of eQVzz/h, for the isotope's tabulated quadrupole moment Q (Stone, IAEA, INDC(NDS)-0833, 2021). A site's number counts its element's sites in the structure's order.", "Spin–orbit coupling is left out, which can move the gradients at and beside Pu. In our tests it moved some heavy elements' by next to nothing, and Bi's in Bi₂Se₃ by over half.", "The gradients are those of the magnetic state, whose order, uneven filling of the orbitals or slight distortion can give a site a gradient or an asymmetry that the structure's symmetry forbids. Where it makes a site's atoms differ, the largest is given. An NQR line leaves out the hyperfine field of that order, which would split it.", "The remaining notes are on the crystal's structure and ground state.", "A partly filled 5f shell has several states in r²SCAN, and a calculation can end in one that is up to 0.1 eV per atom above the lowest, with another gap and another ranking of the magnetic orders. An order of the 5f electrons can distort a crystal far more here than it really does: in our tests it strained a cubic one by 3.5%.", "r²SCAN puts the filled 5f levels of plutonium too high and the empty ones too low, so the real gap may be much wider than r²SCAN's.", "The ground state's two gaps alone don't show whether spin–orbit coupling has inverted the bands.", "r²SCAN can choose the wrong magnetic order, or give one to a crystal that really has none."], "caution": "Some of these results are doubtful; see the notes after them.", "structure": {"cell": {"a": 3.499, "b": 11.52, "c": 10.689}, "sites": [["La", "4a", 0, 0.1052, 0], ["Pu", "4a", 0, 0.3663, 0.1772], ["Pu", "4a", 0, 0.3667, 0.8141], ["N", "4a", 0, 0.0117, 0.2498], ["N", "4a", 0, 0.2681, 0.6367], ["N", "4a", 0, 0.2839, 0.3438], ["N", "4a", 0, 0.4498, 0.0082]], "relaxed_in": "r²SCAN", "starting_structure": "a calculated one from the Alexandria database"}, "values": {"sites": {"La": {"Vzz_1e21_V_per_m2": -4.34, "asymmetry": 0.75, "isotope": "139La", "quadrupole_coupling_size_MHz": 21.6, "highest_NQR_line_MHz": 4.36}, "Pu1": {"Vzz_1e21_V_per_m2": null}, "Pu2": {"Vzz_1e21_V_per_m2": null}, "N1": {"Vzz_1e21_V_per_m2": 1.75, "asymmetry": 0.35, "Vzz_axis": "at 86° to its shortest bond (to Pu)", "isotope": "14N", "quadrupole_coupling_size_MHz": 0.867, "highest_NQR_line_MHz": 0.726}, "N2": {"Vzz_1e21_V_per_m2": 0.69, "asymmetry": 0.98, "isotope": "14N", "quadrupole_coupling_size_MHz": 0.34, "highest_NQR_line_MHz": 0.339}, "N3": {"Vzz_1e21_V_per_m2": -0.164, "asymmetry": 0.41, "Vzz_axis": "towards a neighbouring Pu", "isotope": "14N", "quadrupole_coupling_size_MHz": 0.081, "highest_NQR_line_MHz": 0.069}, "N4": {"Vzz_1e21_V_per_m2": 0.54, "asymmetry": 0.14, "Vzz_axis": "at 42° to its shortest bond (to Pu)", "isotope": "14N", "quadrupole_coupling_size_MHz": 0.265, "highest_NQR_line_MHz": 0.208}}}, "ground_state": {"method": "r²SCAN", "program": "dft", "energy_above_hull_meV_per_atom": 0, "magnetic_order": "ferromagnetic"}, "notes_on_the_results": {"notes": ["In 10²¹ V/m², Vzz comes out as +27.0 (asymmetry 0.56) at Pu1 and −45.9 (asymmetry 0.80) at Pu2. That isn't given as a value, since the f shell may be partly filled, and this calculation can't be relied on for which of its orbitals are filled.", "By Löwdin's projections, N1's p orbital along the axis of Vzz holds 1.30 electrons, and the two across it 1.35 each on average; N2's p orbital along the axis of Vzz holds 1.32 electrons, and the two across it 1.33 each on average; N4's p orbital along the axis of Vzz holds 1.29 electrons, and the two across it 1.32 each on average. These counts move charge from anions to cations, so they compare only between sites with like neighbours, and to about 0.03 electron. In our tests an imbalance of under 0.2 electron followed the gradient poorly.", "Where the asymmetry is near 1, Vzz's sign and axis say little.", "The remaining notes are on the crystal's structure and ground state.", "The crystal's relaxation began in space group Cmcm with 14 atoms in the primitive cell, and didn't keep that symmetry.", "The ground state's moments on plutonium are the spins alone, without the orbital moments that spin–orbit coupling brings. The real moments on plutonium, and their order, may be quite different, or they may vanish."]}, "run_times": {"this_property": ["r²SCAN single point with electric field gradients (14 atoms, 192 k-points, spin-polarised): 41 s on 16 vCPUs (AMD EPYC).", "r²SCAN single point (14 atoms, 192 k-points, spin-polarised): 43 s on 16 vCPUs (AMD EPYC).", "Together these used 22 vCPU-minutes."]}}